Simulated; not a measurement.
{"formula": "CrS2", "space_group": "P-3m1", "property": "magnetic moments under pressure", "method": {"name": "r²SCAN+rVV10, from cells of slightly less and more volume with the shape and atoms relaxed, at 0 K", "program": "dft", "known_error": "In our tests of r²SCAN on three strongly magnetic metals, the net moment's fall with pressure was within 12% of the measured one in two of them, but three times too small in YFe₂, and in 29 crystals whose d ln m/d ln V was 1 or more, another meta-GGA found no magnetic order in half, and typically differed by a factor of two in the rest."}, "notes": ["Its molecules, chains or layers are only weakly bound to one another, so the modulus, and any slope per GPa, is rough.", "The remaining notes are on the crystal's structure and ground state.", "Without a U, r²SCAN+rVV10 can turn an insulating sulfide or selenide with moments into a metal, as r²SCAN did GaV₄S₈ in our tests, though most such metals had no gap in HSE06 either.", "r²SCAN+rVV10 can give a metal moments that are too large, or that the real one lacks, and can choose the wrong order."], "values": {"log_moment_slope_with_log_volume": 0.44, "hydrostatic_bulk_modulus_GPa": 51.5}, "structure": {"cell": {"a": 3.35, "c": 5.318}, "sites": [["Cr", "1a", 0, 0, 0], ["S", "2d", "1/3", "2/3", 0.2515]], "relaxed_in": "r²SCAN+rVV10", "starting_structure": "a calculated one from the Materials Project"}, "ground_state": {"method": "r²SCAN+rVV10", "program": "dft", "energy_above_hull_meV_per_atom": 120, "magnetic_order": "ferromagnetic"}, "notes_on_the_results": {"notes": ["With 2% less and more volume (steps of 0.02 in ln V), and the shape and atoms relaxed, in the same magnetic order, the pressure changes by +1.12 and −0.94 GPa, which is a bulk modulus of 51.5 GPa. Each 1% of volume changes a by 0.19% and c by 0.62%.", "The integral of the spin density's size, which is 1.10 μB per atom, changes by −0.89% when squeezed and by +0.86% when stretched, so d ln m/d ln V is 0.44. The net moment changes by −0.002 and +0.001 μB per formula unit."]}, "run_times": {"this_property": ["r²SCAN+rVV10 relaxation in a fixed cell, 7 runs (3 atoms, 5,200 k-points, spin-polarised): from 12 s (1 step) to 22 s (3 steps) on 16 vCPUs (Intel Xeon), summing to 1.9 min."]}}